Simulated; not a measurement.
{"formula": "Sr2LaF7", "space_group": "R3m", "property": "orbital make-up of the electronic states", "method": {"name": "r²SCAN, with Löwdin's projections of the states", "program": "our DFT code", "known_error": "In our tests on 61 crystals, our DFT code and VASP agreed within 0.05 eV on a centre and 1 point on a share nine times in ten, but another choice of orbitals often changes a share by 10 to 60% of itself, and typically moves a centre by 0.1 eV, or by 0.3 for an early metal's d and 0.7 for a metal's p."}, "notes": ["Our DFT code projects the states on free atoms' orbitals, made orthogonal by Löwdin's method, and our own script averages over energy, so counts and shares are approximate.", "A shell's centre is the mean energy of the middle 80% of its filled states, over all its element's atoms, and its marks are the means around their 10% and 90% points. Its count includes its share of the bonds, so a formally empty shell has one too.", "What a shell has below the lowest energy that is counted, as in the 2s bands of N, O and F, is left out, so its count can be short.", "Energies are from the valence-band top, and states are counted down to −12 eV. A shell may have gaps between its marks, so its centre is a mean and needn't be a level. Weight in a distant band can pull a mark far out, and the centre too.", "The shares of the highest filled and the lowest empty state are means over any states that are degenerate with them. Those within 0.3 eV can differ, since a flatter band nearby can outweigh that state.", "The rest of the states lies in shells that aren't named, such as most elements' outer s, or in no orbital, as between the atoms. Most metals' empty p shells aren't projected on, so their neighbours' counts and shares take in part of that weight.", "The empty d shell of Sr is projected on for the shares, and not for the counts.", "The d shells of Sr and La are wide enough to take in part of the neighbours' states, so their weight in the filled states can be too high.", "The f shell of La is empty in the free atom, so its count is mixed in from other states, and its weight in the filled states depends much on the projection.", "r²SCAN puts the empty f levels of La too low, so their share of the lowest empty states can be too high.", "The remaining notes are on the crystal's structure and ground state.", "The gap of a halide in r²SCAN is typically 25 to 35% too narrow, by our tests."], "structure": {"cell": {"a": 4.084, "c": 62.97}, "sites": [["Sr", "3a", 0, 0, 0], ["Sr", "3a", 0, 0, 0.1606], ["Sr", "3a", 0, 0, 0.4399], ["Sr", "3a", 0, 0, 0.7201], ["La", "3a", 0, 0, 0.2764], ["La", "3a", 0, 0, 0.5496], ["F", "3a", 0, 0, 0.0406], ["F", "3a", 0, 0, 0.1201], ["F", "3a", 0, 0, 0.1983], ["F", "3a", 0, 0, 0.237], ["F", "3a", 0, 0, 0.3187], ["F", "3a", 0, 0, 0.4008], ["F", "3a", 0, 0, 0.5097], ["F", "3a", 0, 0, 0.6089], ["F", "3a", 0, 0, 0.6805], ["F", "3a", 0, 0, 0.76], ["F", "3a", 0, 0, 0.8143], ["F", "3a", 0, 0, 0.8793], ["F", "3a", 0, 0, 0.9233], ["F", "3a", 0, 0, 0.9624]], "relaxed_in": "r²SCAN", "starting_structure": "a calculated one from the Alexandria database"}, "values": {"filled_shells": {"La 5d": {"electrons_per_atom": 0.9, "centre_eV": -2.84, "lower_mark_eV": -3.8, "upper_mark_eV": -1.2}, "La 4f": {"electrons_per_atom": 0.2, "centre_eV": -2.13, "lower_mark_eV": -3.4, "upper_mark_eV": -0.7}, "F 2p": {"electrons_per_atom": 5.7, "centre_eV": -1.86, "lower_mark_eV": -3.0, "upper_mark_eV": -0.8}}, "shares_within_0.3_eV_of_the_valence_band_top_percent": {"F 2p": 97, "La 5d": 1, "the rest": 1}, "shares_within_0.3_eV_of_the_conduction_band_bottom_percent": {"La 4f": 98, "La 5d": 1, "F 2p": 1}, "shares_of_the_highest_filled_state_percent": {"F 2p": 97, "the rest": 1}, "shares_of_the_lowest_empty_state_percent": {"La 4f": 96, "La 5d": 3, "F 2p": 1}}, "ground_state": {"method": "r²SCAN", "program": "our DFT code", "energy_above_hull_meV_per_atom": 68, "magnetic_order": "none"}, "notes_on_the_results": {"notes": ["The remaining notes are on the crystal's structure and ground state.", "The crystal's relaxation began in space group Cm with 20 atoms in the primitive cell, and ended within 0.03 Å of the higher symmetry of space group R3m."]}, "run_times": {"this_property": ["Our DFT code, r²SCAN single point with density of states, 2 runs (20 atoms, 147 k-points, 768-point k-mesh for the density of states): 81 s to 1.8 min each on 16 vCPUs (AMD EPYC).", "Of these, the runs added for the analysis of the shells (methods run: r²SCAN) used 29 vCPU-minutes.", "Of these, the runs added for the analysis of the band edges (methods run: r²SCAN) used 22 vCPU-minutes.", "A calculation may also rest on runs that weren't added for it."]}}